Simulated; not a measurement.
{"formula": "ZrAuAl", "space_group": "F-43m", "property": "effective masses", "method": {"name": "r²SCAN without spin–orbit coupling or phonons, as the bare bands' conductivity masses, averaged over each edge's carriers at 300 K", "program": "The DFT code and BoltzTraP2 26.3.1", "known_error": "In our tests against HSE06 with spin–orbit coupling, r²SCAN's mean masses were 8% off for the electrons of 12 semiconductors and 13% off for the holes of nine, which were mostly too light."}, "notes": ["The distance to the next band is the least at one k-point, among the states within 0.1 eV of the edge.", "Spin–orbit coupling on its heavy atoms can change the masses markedly.", "Spin–orbit coupling splits a degenerate valence top, and in our tests on nine cubic crystals made the holes' density-of-states mass 1.8 times lighter.", "The remaining notes are on the crystal's structure and ground state.", "In an intermetallic compound, boride, carbide or silicide of a transition metal, the gap in r²SCAN can be too wide as well as too narrow.", "With spin–orbit coupling a gap in r²SCAN is usually too narrow, so it needn't be nearer the real one than the gap without."], "caution": "The crystal's structure or ground state is in some doubt; see the notes after the results.", "structure": {"cell": {"a": 6.292}, "sites": [["Zr", "4a", 0, 0, 0], ["Au", "4c", 0.25, 0.25, 0.25], ["Al", "4b", 0.5, 0.5, 0.5]], "relaxed_in": "r²SCAN", "starting_structure": "a calculated one from the Alexandria database"}, "values": {"electron_mass_mₑ": 0.45, "electron_density_of_states_mass_mₑ": 1.1, "effective_density_of_conduction_states_at_300_K_per_cm3": 3.1e+19, "conduction_bottom_at": "X", "distance_to_the_next_conduction_band_eV": 0.78, "hole_mass_mₑ": 0.48, "hole_density_of_states_mass_mₑ": 1.7, "effective_density_of_valence_states_at_300_K_per_cm3": 5.6e+19, "valence_top_at": "X", "distance_to_the_next_valence_band_eV": 0.0}, "ground_state": {"method": "r²SCAN", "program": "dft", "energy_above_hull_meV_per_atom": 28, "magnetic_order": "none"}, "notes_on_the_results": {"notes": ["Two bands meet at the valence top, to within 5 meV.", "The remaining notes are on the crystal's structure and ground state.", "The crystal lies 28 meV per atom above another structure of this formula, one from Alexandria in space group Pnma."]}, "run_times": {"this_property": ["r²SCAN single point with band energies, 6 runs (3 atoms, 7×7×7 k-mesh): from 6 s (bands at 35 k-points) to 14 s (bands at 320 k-points) on 4 vCPUs (Intel Xeon), summing to 55 s.", "BoltzTraP2, band interpolation and Boltzmann transport (3 atoms, 4 bands, 439 irreducible k-points): 21 s on 4 vCPUs (AMD EPYC).", "Together these used 5.1 vCPU-minutes."]}}